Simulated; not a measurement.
{"formula": "MoMn3Ni12", "space_group": "P4/mmm", "property": "orbital make-up of the electronic states", "method": {"name": "r²SCAN, with Löwdin's projections of the states", "program": "our DFT code", "known_error": "In our tests on 61 crystals, our DFT code and VASP agreed within 0.05 eV on a centre and 1 point on a share nine times in ten, but another choice of orbitals often changes a share by 10 to 60% of itself, and typically moves a centre by 0.1 eV, or by 0.3 for an early metal's d and 0.7 for a metal's p."}, "notes": ["Our DFT code projects the states on free atoms' orbitals, made orthogonal by Löwdin's method, and our own script averages over energy, so counts and shares are approximate.", "A shell's centre is the mean energy of the middle 80% of its filled states, over all its element's atoms, and its marks are the means around their 10% and 90% points. Its count includes its share of the bonds, so a formally empty shell has one too.", "Energies are from the Fermi level, and states are counted down to −12 eV, or −17 for Mo 4d. A shell may have gaps between its marks, so its centre is a mean and needn't be a level. Weight in a distant band can pull a mark far out, and the centre too.", "Densities of states are of both spins, and are converged to about 5%, except beside narrow peaks and in dips. Those at the Fermi level are averaged over about 0.1 eV, so beside a steep edge they take in its tail.", "The rest of the states lies in shells that aren't named, such as most elements' outer s, or in no orbital, as between the atoms. Most metals' empty p shells aren't projected on, so their neighbours' counts and shares take in part of that weight.", "The remaining notes are on the crystal's structure and ground state.", "r²SCAN can give a metal moments that are too large, or that the real one lacks, and can choose the wrong order."], "caution": "The crystal's structure or ground state is in some doubt; see the notes after the results.", "structure": {"cell": {"a": 3.561, "c": 14.261}, "sites": [["Mo", "1a", 0, 0, 0], ["Mn", "1b", 0, 0, 0.5], ["Mn", "2g", 0, 0, 0.2544], ["Ni", "1c", 0.5, 0.5, 0], ["Ni", "1d", 0.5, 0.5, 0.5], ["Ni", "2h", 0.5, 0.5, 0.2499], ["Ni", "4i", 0, 0.5, 0.1253], ["Ni", "4i", 0, 0.5, 0.3762]], "relaxed_in": "r²SCAN", "starting_structure": "a calculated one from the Alexandria database"}, "values": {"filled_shells": {"Mo 4d": {"electrons_per_atom": 5.4, "centre_eV": -3.65, "lower_mark_eV": -5.6, "upper_mark_eV": -0.8}, "Mn 3d": {"electrons_per_atom": 5.7, "centre_eV": -2.62, "lower_mark_eV": -4.7, "upper_mark_eV": -0.8}, "Ni 3d": {"electrons_per_atom": 8.8, "centre_eV": -2.25, "lower_mark_eV": -4.1, "upper_mark_eV": -0.8}}, "states_at_the_fermi_level_per_eV_per_atom": 0.53, "mean_states_per_eV_per_atom_in_ranges_from_the_fermi_level": {"−1.5 to 0 eV": 1.65, "−0.3 to 0 eV": 0.55, "0 to 0.3 eV": 0.56, "0 to 1.5 eV": 0.6}, "shares_at_the_fermi_level_percent": {"Ni 3d": 68, "Mo 4d": 11, "Mn 3d": 6, "the rest": 15}, "states_at_the_fermi_level_per_eV_per_atom_of_its_element": {"Mo 4d": 0.95, "Mn 3d": 0.16, "Ni 3d": 0.48}}, "ground_state": {"method": "r²SCAN", "program": "our DFT code", "energy_above_hull_meV_per_atom": 17, "magnetic_order": "antiferromagnetic", "kind_of_order_is_decided_in_this_method": false}, "notes_on_the_results": {"notes": ["Within 1.5 eV of the Fermi level the density of states, per eV and atom and averaged over about 0.1 eV, is highest (2.58) at −1.40 eV. Within 1.5 eV of the Fermi level it is lowest (0.34) at +1.30 eV.", "The remaining notes are on the crystal's structure and ground state.", "The magnetic order is undecided, since the lowest states are too close to rank with confidence."]}, "run_times": {"this_property": ["Our DFT code, r²SCAN single point with density of states (32 atoms, 300 k-points, 972-point k-mesh for the density of states, spin-polarised): 3.0 min on 16 vCPUs (AMD EPYC)."]}}